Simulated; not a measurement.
{"formula": "Cs2AgBiBr6", "space_group": "Fm-3m", "property": "relaxed structure and ground state", "method": {"name": "PBEsol", "program": "dft", "in_general": "The crystal is relaxed with density functional theory in a plane-wave PAW code, using PBEsol, a GGA functional, with spin. DFT starts from a learned potential's guess (PET-MAD or PET-OMat) where that lies near the starting structure, and from the starting structure too where the guess goes far. A few collinear magnetic orders are tried wherever a moment survives, and the relaxation keeps the starting symmetry unless such an order lowers it. All this is at 0 K, for perfectly ordered crystals, without zero-point energy, spin–orbit coupling, a Hubbard U or long-range dispersion forces.", "caveats": ["Spin–orbit coupling, which is left out, may narrow or close this gap. In our tests on 266 insulators with bismuth, pooled over methods from PBE and r²SCAN to hybrids and G₀W₀, it took 0.45 eV off the gap in the median, and up to 1.7."]}, "structure": {"cell": {"a": 11.188}, "sites": [["Cs", "8c", 0.25, 0.25, 0.25], ["Ag", "4a", 0, 0, 0], ["Bi", "4b", 0.5, 0.5, 0.5], ["Br", "24e", 0.2461, 0, 0]], "relaxed_in": "PBEsol", "starting_structure": "a calculated one from the Materials Project", "before_relaxation": {"space_group": "Fm-3m", "cell": {"a": 11.488}, "sites": [["Cs", "8c", 0.25, 0.25, 0.25], ["Ag", "4a", 0, 0, 0], ["Bi", "4b", 0.5, 0.5, 0.5], ["Br", "24e", 0.2492, 0, 0]]}}, "values": {"volume_Å3_per_atom": 35.01, "density_g_per_cm3": 5.04, "formation_energy_eV_per_atom": -1.124, "band_gap_eV": 1.1, "least_direct_gap_eV": 2.22, "magnetic_order": "none"}, "notes_on_the_results": {"notes": ["Relaxed Cs₂AgBiBr₆: space group Fm-3m, 10 atoms in the primitive cell, 35.01 Å³ per atom, 5.04 g/cm³", "Neighbours: Cs has 12 Br at 3.96 Å [CsBr₁₂ cuboctahedron]. Ag has 6 Br at 2.75 Å [AgBr₆ octahedron]. Bi has 6 Br at 2.84 Å [BiBr₆ octahedron]. Br has 1 Ag at 2.75 Å, 1 Bi at 2.84 Å (Ag–Br–Bi 180°) and 4 Cs at 3.96 Å.", "Formation energy: −1.124 eV per atom, from bcc Cs (space group Im-3m), fcc Ag (space group Fm-3m), rhombohedral Bi (space group R-3m) and solid Br₂ (space group Cmce).", "Magnetism: no moments survive from a start with parallel spins.", "Band gap (PBEsol): 1.10 eV, indirect, from X to L. The least direct gap is 2.22 eV, at a point near k = (0.71, 0.5, 0.29). Spin–orbit coupling, which is left out, may narrow or close this gap. In our tests on 266 insulators with bismuth, pooled over methods from PBE and r²SCAN to hybrids and G₀W₀, it took 0.45 eV off the gap in the median, and up to 1.7. Here k is in the reciprocal axes of the conventional cell."]}, "run_times": {"this_calculation": ["PBEsol single point (10 atoms, 3×3×3 k-mesh, spin-polarised): 9 s on 4 vCPUs (Intel Xeon).", "PBEsol relaxation, 2 runs (10 atoms): 13 s (5×5×5 k-mesh, 2 steps) and 20 s (3×3×3 k-mesh, 6 steps) on 4 vCPUs (Intel Xeon).", "PBEsol single point with band energies, 5 runs (10 atoms, 3×3×3 k-mesh): from 7 s to 16 s (both of those: bands at 15 k-points) on 4 vCPUs (Intel Xeon), summing to 60 s.", "Together these used 6.8 vCPU-minutes."]}}